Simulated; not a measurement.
{"formula": "TlMnSbI6", "space_group": "P312", "property": "refractive index and optical absorption", "method": {"name": "r²SCAN+U+rVV10 by independent particles, moved to HSE06's gap, without excitons, local fields, phonons or spin–orbit coupling", "program": "dft", "known_error": "We have no test on magnets, and in our tests on 54 other crystals with direct gaps over 1.2 eV, it missed the refractive index measured below the gap by 3% on average."}, "notes": ["Spin–orbit coupling, which is left out, narrows the band gap by an estimated 0.33 eV, and may move the onsets by as much. A solar cell's efficiency could be far from this one.", "The onsets share the error of HSE06's gap. In our tests on 44 magnetic insulators of 3d metals, HSE06 missed the measured gap, mostly an edge of absorption, by 0.7 eV on average, and was usually too wide.", "The remaining notes are on the crystal's structure and ground state.", "In our tests on five chlorides and bromides, the gap in r²SCAN with a U was up to 1.5 eV too narrow.", "With spin–orbit coupling a gap in r²SCAN+U+rVV10 is usually too narrow, so it needn't be nearer the real one than the gap without.", "r²SCAN+U+rVV10 can choose the wrong magnetic order, or give one to a crystal that really has none."], "caution": "The crystal's structure or ground state is in some doubt; see the notes after the results.", "structure": {"cell": {"a": 7.602, "c": 7.402}, "sites": [["Tl", "1a", 0, 0, 0], ["Mn", "1d", "1/3", "2/3", 0.5], ["Sb", "1f", "2/3", "1/3", 0.5], ["I", "6l", 0.0112, 0.3716, 0.7328]], "relaxed_in": "r²SCAN+U+rVV10 (U = 1.7 eV on Mn)", "starting_structure": "a calculated one from the Alexandria database"}, "values": {"refractive_index_at_long_wavelengths": 2.46, "electronic_permittivity": 6.08, "refractive_index_at_589_nm": 2.76, "refractive_index_at_589_nm_by_polarisation": {"across c": 2.78, "along c": 2.71}, "birefringence_at_long_wavelengths": 0.042, "birefringence_at_589_nm": 0.069, "abbe_number": null, "onset_of_direct_absorption_at_1_per_μm_eV": 2.77, "onset_above_band_gap_eV": 0.15, "onset_of_direct_absorption_at_10_per_μm_eV": 2.94, "direct_absorption_at_589_nm_per_μm": 0, "efficiency_of_an_ideal_solar_cell_0.5_μm_thick_by_direct_absorption_percent": 7.6}, "ground_state": {"method": "r²SCAN+U+rVV10", "program": "dft", "energy_above_hull_meV_per_atom": 41, "magnetic_order": "antiferromagnetic"}, "notes_on_the_results": {"notes": ["Every transition is moved up by 0.34 eV, which makes the least direct gap 2.69 eV, as in HSE06. The band gap in HSE06 is 2.62 eV, and without phonons nothing is absorbed between the two.", "The transition across r²SCAN+U+rVV10's least direct gap is weak: its Kane energy 2|p|²/m is 0.01 eV, as a mean over polarisations (0.02 across c and 0.00 along c). The first transition at that point whose mean Kane energy is 1 eV or more lies 0.25 eV higher.", "The polarisations' onsets lie close together: their spread, from where one reaches 1 per μm to where all do, is 0.05 eV.", "Up to 10 eV, the mean ε₂, smoothed by 0.1 eV, has peaks of 10 at 3.4 eV, 8.4 at 4.1 eV and 5.0 at 8.4 eV.", "The mean index rises by 0.3526 from 656 to 486 nm, for an Abbe number of 5.0, which doesn't count, since the crystal absorbs at or near those wavelengths.", "Sunlight (AM1.5G) offers 4.8 mA/cm² above the band gap of 2.62 eV, of which a film 500 nm thick on a mirror, with no reflection at its front, absorbs 3.6 by direct transitions. With only the radiative loss of a perfect absorber with that gap, a film's efficiency would be 7.6%.", "In a magnet one shift for all transitions is crude, and those within an ion's own shell, which colour many such crystals, are missing. If p, d or f levels of Tl, Sb and I form a band edge, spin–orbit coupling mixes them, which can brighten a weak or forbidden transition, though not one that parity forbids.", "The remaining notes are on the crystal's structure and ground state.", "The spins lie 7.4 Å or more apart and hardly couple, so they would be paramagnetic at all but the lowest temperatures.", "The ground state's band edges weren't searched for again with spin–orbit coupling, so its gap with that may be too wide."]}, "run_times": {"this_property": ["HSE06 single point with band energies (18 atoms, 12 k-points, bands at 3 k-points, spin-polarised): 1.7 min on 32 vCPUs (Intel Xeon).", "PBEsol+U single point (18 atoms, 4 k-points, spin-polarised): 10 s on 4 vCPUs (Intel Xeon).", "HSE06 single point (18 atoms, 12 k-points, spin-polarised): 52 s on 16 vCPUs (Intel Xeon).", "r²SCAN+U+rVV10 single point with independent-particle optics (18 atoms, 75 k-points, 278 bands, k·p interpolation between the k-points, spin-polarised): 3.1 min on 16 vCPUs (Intel Xeon).", "r²SCAN+U+rVV10 single point with independent-particle optics (18 atoms, 75 k-points, 1 k-point for the optics, 50 empty bands, spin-polarised): 3.1 min on 16 vCPUs (Intel Xeon).", "Together these used 2.8 vCPU-hours."]}}